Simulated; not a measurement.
{"formula": "HfIr2Cu", "space_group": "P4/mmm", "property": "Bader charges", "method": {"name": "r²SCAN, with Bader's analysis of the density", "program": "our DFT code", "known_error": "In our tests on over 100 crystals, our DFT code's and VASP's mean charges of an element differed by 0.01 e in the median, and by about 0.3 e at most, in perchlorates, where our DFT code's match a calculation with all the electrons."}, "notes": ["A Bader charge is not an oxidation state: in a salt it's usually smaller, and in an alloy it also counts how the atoms share the space.", "Our own script averages the atoms' charges, and gives any maximum of the density on a bond between two like atoms of a non-metal or metalloid to those atoms.", "Electrons between the atoms, as in an electride, count as an atom's unless the density has a maximum there.", "The values leave out spin–orbit coupling."], "values": {"mean_charges_e": {"Hf": 1.84, "Ir": -0.95, "Cu": 0.06}, "mean_basin_volumes_Å3": {"Hf": 11.3, "Ir": 18.4, "Cu": 11.2}}, "structure": {"cell": {"a": 3.984, "c": 3.743}, "sites": [["Hf", "1a", 0, 0, 0], ["Ir", "2e", 0, 0.5, 0.5], ["Cu", "1c", 0.5, 0.5, 0]], "relaxed_in": "r²SCAN", "starting_structure": "a calculated one from the Alexandria database"}, "ground_state": {"method": "r²SCAN", "program": "our DFT code", "energy_above_hull_meV_per_atom": 51, "magnetic_order": "none"}, "run_times": {"this_property": ["Our DFT code, r²SCAN single point with Bader charges (4 atoms, 3,528 k-points): 26 s on 4 vCPUs (AMD EPYC)."]}}